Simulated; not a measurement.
{"formula": "B4C", "space_group": "Cm", "property": "point defect", "of": {"defect": "F on C's site", "site": ["C", "2a", 0.8176, 0, 0.701]}, "method": {"name": "r²SCAN supercell at one k-point, searched from several starting structures in PBEsol, corrected for its size, and set against HSE06's band edges, with the energies of the states that are stable or nearly so from a larger supercell of 315 atoms", "program": "VASP 6.6.1, with our DFT code for the band edges and the permittivity, and pydefect 0.10.1 for the correction", "known_error": "This sort of defect wasn't checked systematically, but donors' levels deeper than 0.1 eV were 0.4 eV from measured ones on average, and anion vacancies' 0.6 eV; formation energies were 0.5 eV off for Schottky and Frenkel pairs, nearly all in halides, and a like calculation of neutral oxygen vacancies was 0.8 eV off; those tests had no larger supercell."}, "notes": ["F₂ is taken as no richer than at 1000 K and 1 bar, and all else is at 0 K.", "The remaining notes are on the crystal's structure and ground state.", "The gap in r²SCAN is typically 20 to 30% too narrow, by our tests."], "caution": "Some of these results are doubtful; see the notes after them.", "structure": {"cell": {"a": 8.753, "b": 5.594, "c": 5.045, "beta": 118.8}, "sites": [["B", "2a", 0, 0, 0], ["B", "2a", 0.1853, 0, 0.6569], ["B", "2a", 0.3835, 0, 0.6313], ["B", "2a", 0.694, 0, 0.8085], ["B", "4b", 0.0249, 0.1625, 0.324], ["B", "4b", 0.1327, 0.2567, 0.1186], ["B", "4b", 0.251, 0.2543, 0.5142], ["B", "4b", 0.3567, 0.161, 0.3041], ["C", "2a", 0.1965, 0, 0.9945], ["C", "2a", 0.5729, 0, 0.9234], ["C", "2a", 0.8176, 0, 0.701]], "relaxed_in": "r²SCAN", "starting_structure": "a calculated one from the Alexandria database"}, "values": {"host_band_gap_eV": 3.8, "stable_charges": [3, 1, -1], "further_charges_may_be_stable": true, "transition_levels": [{"charges": "+3/+1", "above_valence_band_eV": 0.07, "below_conduction_band_eV": 3.73}, {"charges": "+1/-1", "above_valence_band_eV": 1.84, "below_conduction_band_eV": 1.96}], "formation_energy_with_fermi_level_at_valence_band_top_eV": {"+3": 2.83, "+2": 3.1, "+1": 2.97, "0": 4.83, "-1": 6.65}, "formation_energy_with_fermi_level_in_mid_gap_eV": 4.75, "growth_for_these_energies": {"favours_the_defect": "most", "chemical_potentials_from_elements_at_0_K_eV": {"F": -3.99, "C": -0.55}, "in_equilibrium_with": ["solid B₁₃C₂ from the Materials Project", "solid BF₃ from the Materials Project"]}, "capture_of_a_carrier": {"charge_before": 1, "captures": "electron", "zero_phonon_line_eV": 1.94, "relaxation_energy_eV": 1.31, "mean_phonon_energy_meV": 39, "huang_rhys_factor": 33.3, "classical_barrier_to_nonradiative_capture_eV": 0.08, "emission_peak_if_radiative_eV": null, "emission_width_at_300_K_eV": null}}, "ground_state": {"method": "r²SCAN", "program": "our DFT code", "energy_above_hull_meV_per_atom": 0, "magnetic_order": "none"}, "notes_on_the_results": {"notes": ["Charges from +3 to −1 were calculated, in a supercell of 120 atoms whose images lie 10.1 Å apart. There, at one mean-value k-point, away from Γ, VASP relaxed 92 defect structures with PBEsol, and then, with r²SCAN, the best at each charge that the defect held. A relaxation stops, often at its first step in the second functional, once it is predicted to gain under 4 meV more in the first or 8 meV in the second, and that gain is counted. One that runs out of steps may have up to 50 meV left. The size correction (after Kumagai and Oba) uses a static permittivity of 7.3 to 8.2 by axis. Each of three sites of C had its own search through the charges. The numbers here are for the site C3, on which the defect costs least in r²SCAN, to within 0.05 eV, at a charge of −1.", "Aligned by the mean electrostatic potential, HSE06's valence-band top lies 0.44 eV below r²SCAN's, and its conduction-band bottom 0.12 eV above r²SCAN's, whose gap is 3.24 eV with the supercell's settings. Unless it is said below, a deep level stays put while those edges move, so its depth changes by that edge's shift.", "With r²SCAN, VASP also relaxed the states that are stable or nearly so in a larger supercell, of 315 atoms whose images lie 13.3 Å apart, and corrected them likewise. That changed their energies by +0.03 eV at +3, −0.02 eV at +2, −0.06 eV at +1, −0.04 eV at 0 and −0.06 eV at −1. The results include those changes, while the structures, the relaxation that follows a capture and any other state's energy are the first cell's. Counting from the valence-band top, the first cell alone gave (+3/+1) at 0.12 eV; (+1/−1) at 1.84 eV.", "The level (+3/+1) takes more than one electron at once (negative U), and there the charge +2 lies 0.20 eV higher. The level (+1/−1) takes more than one electron at once, but there the charge 0 lies 0.02 eV higher, so near that a negative U isn't shown.", "At a charge of +3, it has 3 B at 1.61 to 1.72 Å, where C had 4 B at 1.43 to 1.61 Å (of which 1 B is now 2.47 Å away), and lies 0.3 Å off the site, and one B atom has moved 1.4 Å off its site. At a charge of +1, it has 2 B at 1.47 to 1.54 Å, where C had 4 B at 1.43 to 1.61 Å (of which 2 B are now 2.24 to 2.27 Å away), and lies 0.7 Å off the site. At a charge of −1, it has 1 B at 1.35 Å, where C had 4 B at 1.43 to 1.61 Å (of which 3 B are now 2.10 to 2.20 Å away), and lies 1.0 Å off the site.", "At a charge of +1 the defect can capture an electron from the conduction-band bottom, which frees 1.94 eV. The atoms then move, by 3.5 amu^½ Å in mass-weighted distance, and give 1.31 eV to phonons, so the emission peaks at 0.63 eV. Of that relaxation, 0.04 eV is the correction for the cell's size, mostly for the ions' polarisation beyond it. The motion and its forces are only those within the cell. By the forces that set off that motion, the phonons' mean energy is 39 meV, and so the Huang–Rhys factor is 33. That makes the band 0.53 eV wide at half its height in the cold, and 0.67 eV at 300 K. The two states' parabolas cross 0.08 eV up, which is the classical barrier to capture without light. Any error in HSE06's gap passes into these energies. This capture is at the level (+1/0), 1.86 eV above the valence-band top and 1.94 eV below the conduction-band bottom. That isn't among the levels above, since the state at a charge of 0 misses being stable by 0.02 eV where it comes nearest. In that state, with one unpaired electron and 60% of the atoms' spin on three B, it has 1 B at 1.36 Å, where C had 4 B at 1.43 to 1.61 Å (of which 3 B are now 2.10 to 2.17 Å away), and lies 0.9 Å off the site. Stiff modes rule the phonons' mean energy, so the Huang–Rhys factor is a lower bound. By these energies so much of what the capture frees goes to phonons that it would hardly give light, so its peak and width are only for information. In our tests in GaN, this method's emission peaks were 0.15 to 0.9 eV too low.", "That near the valence-band top, and at so high a charge, (+3/+1) may not lie in the gap at all, given the error of the correction for the cell's size.", "The levels on the other sites are only for information, and are from r²SCAN's energies in the first supercell, counted from HSE06's valence-band top. On C2 it costs 0.11 eV more in mid-gap, and has (+1/−1) at 1.86 eV. On C1 it costs 0.80 eV more in mid-gap, and has (+2/+1) at 0.22 eV; (+1/0) at 1.23 eV; (0/−1) at 1.97 eV; (−1/−2) at 3.16 eV; (−2/−3) at 3.56 eV.", "The size correction reaches 2.1 eV in the first supercell, so the energy at a charge of +3 is less sure. The level (+3/+1) lies inside r²SCAN's own valence band, and would leave the gap if it moved with that edge to HSE06's. Only the nearest neighbours are listed, so longer bonds may be left out. An element's sites are numbered in the order in which the structure lists them. HSE06 often makes so wide a gap too narrow, by a few tenths of an eV or, in the widest, by over 2 eV, so levels may lie further from one edge or both than is given, and one just inside the true gap may be missed. The edges' error also passes into the formation energies of charged states, and of those with a shallow or localised carrier.", "The functionals r²SCAN, HSE06 and DD-RSH-CAM agree that this defect can turn positive (a donor level) or negative (an acceptor level), but not on its charges: in r²SCAN and DD-RSH-CAM it is stable at a charge of +3, +1 and −1; in HSE06 at +1 and −1. A level counts here however deep it is, and needn't dope the crystal. Further charges may be stable in r²SCAN and DD-RSH-CAM. Of the levels that can be compared, (+1/−1) differs most: r²SCAN, HSE06 and DD-RSH-CAM put it 48%, 49% and 48% of the way up their gaps, and differ by 1% of the gap. These results aren't independent: each hybrid starts from r²SCAN's structures and spins and tries no other charge, and r²SCAN takes HSE06's band edges."]}, "run_times": {"this_property": ["Our DFT code, r²SCAN single point (15 atoms, 80 k-points): 5 s on 4 vCPUs (AMD EPYC).", "Our DFT code, HSE06 single point with band energies (15 atoms, 60 k-points, bands at 4 k-points): 23 s on 16 vCPUs (AMD EPYC).", "Our DFT code, r²SCAN single point with band energies (15 atoms, 180 k-points, bands at 4 k-points): 7 s on 4 vCPUs (AMD EPYC).", "Our DFT code, r²SCAN DFPT Γ-point phonons, permittivity and Born charges with their ground state (15 atoms, 80 k-points, further k-points of its own for the field's response): 17 s on 16 vCPUs (AMD EPYC).", "pydefect, finite-size charge corrections, 100 runs: 2 to 5 s each on 4 vCPUs, summing to 4.3 min.", "Its runs, timed or not, include those on the perfect crystal, and any on an element, but not those behind its hull of competing phases."]}}